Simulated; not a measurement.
{"formula": "CoO2", "space_group": "P-3m1", "property": "electric field gradients and quadrupole couplings", "method": {"name": "r²SCAN+U+rVV10 (U = 2.3 eV on Co)", "program": "dft", "known_error": "In our tests on 74 crystals, none a known magnet or with a U, 83 quadrupole couplings lay typically 10% from the measured ones, but small ones can be far off, and in four salts with nearly degenerate d orbitals Fe's Mössbauer splittings were mostly 1.6 to 3 times too large."}, "notes": ["The gradients are for atoms at rest. Vzz is the tensor's principal value of largest size. A coupling is the size of eQVzz/h, for the isotope's tabulated quadrupole moment Q (Stone, IAEA, INDC(NDS)-0833, 2021).", "The gradients are those of the magnetic state, whose order, uneven filling of the orbitals or slight distortion can give a site a gradient or an asymmetry that the structure's symmetry forbids. Where it makes a site's atoms differ, the largest is given. An NQR line leaves out the hyperfine field of that order, which would split it.", "The remaining notes are on the crystal's structure and ground state.", "A real form can lie above another if it is made at high pressure or temperature. DFT can also misrank two forms, as r²SCAN puts rutile above anatase, and hcp Co above bcc.", "In our tests on oxides, the gap in r²SCAN with a U missed measured ones by 0.5 eV on average, and was about as often too wide as too narrow.", "r²SCAN+U+rVV10 can choose the wrong magnetic order, or give one to a crystal that really has none."], "caution": "Some of these results are doubtful; see the notes after them.", "values": {"sites": {"Co": {"Vzz_1e21_V_per_m2": 12.3, "asymmetry": 0.86, "Vzz_axis": "at 57° to its shortest bond (to O)", "isotope": "59Co", "quadrupole_coupling_size_MHz": 125, "highest_NQR_line_MHz": 24.6}, "O": {"Vzz_1e21_V_per_m2": -2.57, "asymmetry": 0.01, "isotope": "17O", "quadrupole_coupling_size_MHz": 1.59, "highest_NQR_line_MHz": 0.477}}}, "structure": {"cell": {"a": 2.803, "c": 4.345}, "sites": [["Co", "1a", 0, 0, 0], ["O", "2d", "1/3", "2/3", 0.2145]], "relaxed_in": "r²SCAN+U+rVV10 (U = 2.3 eV on Co)", "starting_structure": "a calculated one from the Materials Project"}, "ground_state": {"method": "r²SCAN+U+rVV10", "program": "dft", "energy_above_hull_meV_per_atom": 201, "magnetic_order": "antiferromagnetic", "kind_of_order_is_decided_in_this_method": false}, "notes_on_the_results": {"notes": ["By Löwdin's projections, Co's d orbitals hold 7.06 electrons, and dxy + dx²−y² − (dxz + dyz)/2 − dz² is +0.33, with z along the axis of Vzz. These counts move charge from anions to cations, so they compare only between sites with like neighbours, and to about 0.03 electron. A positive imbalance makes Vzz more positive, but uneven p orbitals, which aren't counted, often outweigh it.", "Where the asymmetry is near 1, Vzz's sign and axis say little.", "The remaining notes are on the crystal's structure and ground state.", "Another structure of this formula, one from our own calculations in space group Pnnm, lies 86 meV per atom below the crystal.", "The magnetic order is undecided, since the states that were compared may fill their orbitals differently.", "In its magnetic order, a distortion strains the crystal by up to 0.9%, which is averaged out in the structure that is given.", "The electrons with a U may settle in several states, and this is the lowest that a search found in this cell."]}, "run_times": {"this_property": ["r²SCAN+U+rVV10 single point with electric field gradients (6 atoms, 972 k-points, spin-polarised): 13 s on 16 vCPUs (AMD EPYC).", "r²SCAN+U+rVV10 single point (6 atoms, 972 k-points, spin-polarised): 14 s on 16 vCPUs (AMD EPYC).", "Together these used 7.2 vCPU-minutes."]}}